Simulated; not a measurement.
{"formula": "Sr2BiRuO6", "space_group": "P2_1/c", "property": "phonon spectrum", "method": {"name": "harmonic phonons by finite displacements in r²SCAN", "program": "The DFT code for the forces and phonopy 4.13 for the interpolation, with our own scripts for the force constants and sums", "known_error": "In our tests of r²SCAN on magnetic insulators, mostly with a U, the highest optical frequency at Γ, without any longitudinal shift, was typically 1% from the measured one and at worst 35% (17 crystals), and the entropy, which lacks the spins' part, up to 22% too low (4)."}, "notes": ["The force constants are from frozen waves at 8 distinct wavevectors, on a superlattice that is at least 11 Å across.", "The LO–TO splitting is from Born charges and ε∞ found by perturbation theory with PBEsol+U, on the crystal as relaxed in PBEsol+U, with a U of 3.5 eV on Ru, so the longitudinal modes and the highest frequency are less sure than the rest.", "The sums over the modes are given whether or not the crystal survives to each temperature, and leave out anharmonicity, thermal expansion and the spins' part.", "An instability between the calculated wavevectors could be missed, as could a weak one to a uniform strain.", "The Debye temperature is that of a Debye spectrum with the same mean frequency, and can lie far from the usual one, which rests on the sound waves.", "The dispersion's lines are in the reciprocal axes of the conventional cell, and run from Γ up to the wave that doubles the primitive cell. A point with * is interpolated, which is least sure for the lowest branches, and can make a real mode imaginary. At ζ = 0 the longitudinal modes have their shift for that direction.", "Wavevectors q are in the reciprocal axes of the conventional cell.", "The vibrations are calculated without spin–orbit coupling, which can shift them with such heavy atoms.", "The remaining notes are on the crystal's structure and ground state.", "With spin–orbit coupling a gap in r²SCAN is usually too narrow, so it needn't be nearer the real one than the gap without.", "The magnetic orders were compared without spin–orbit coupling, which is strong on Ru, and can change which is lowest.", "r²SCAN can choose the wrong magnetic order, or give one to a crystal that really has none."], "caution": "The crystal's structure or ground state is in some doubt; see the notes after the results.", "values": {"has_imaginary_modes": false, "highest_frequency_cm-1": 666, "optical_frequencies_at_gamma_cm-1": [42, 60, 69, 80, 93, 100, 101, 107, 110, 111, 112, 116, 118, 124, 127, 136, 146, 148, 152, 158, 163, 167, 178, 184, 201, 214, 238, 251, 253, 259, 261, 266, 280, 316, 321, 324, 331, 334, 350, 351, 354, 375, 376, 376, 379, 384, 385, 395, 397, 408, 442, 508, 511, 517, 598, 658, 660], "frequencies_at_zone_boundary_cm-1": {"q = (1/2, 0, 0)": [30, 38, 58, 65, 79, 82, 85, 92, 102, 106, 109, 115, 123, 123, 134, 144, 150, 151, 157, 160, 167, 169, 174, 178, 182, 187, 195, 196, 230, 240, 241, 249, 280, 281, 312, 322, 328, 333, 337, 346, 348, 351, 360, 364, 382, 382, 411, 419, 431, 431, 448, 449, 493, 497, 507, 508, 639, 641, 642, 643], "q = (0, 1/2, 1/2)": [35, 35, 62, 62, 78, 78, 84, 84, 97, 97, 122, 122, 127, 127, 134, 134, 155, 155, 160, 160, 167, 167, 176, 176, 191, 191, 194, 194, 221, 221, 248, 248, 282, 282, 319, 319, 339, 339, 343, 343, 355, 355, 367, 367, 378, 378, 404, 404, 434, 434, 441, 441, 496, 496, 506, 506, 640, 640, 644, 644], "q = (0, 0, 1/2)": [44, 44, 52, 52, 71, 71, 91, 91, 100, 100, 106, 106, 110, 110, 130, 130, 135, 135, 141, 141, 156, 156, 169, 169, 182, 182, 189, 189, 231, 231, 243, 243, 265, 265, 283, 283, 323, 323, 331, 331, 354, 354, 368, 368, 377, 377, 382, 382, 398, 398, 415, 415, 471, 471, 511, 511, 623, 623, 654, 654], "q = (1/2, 1/2, 0)": [48, 48, 53, 53, 58, 58, 81, 81, 90, 90, 95, 95, 106, 106, 114, 114, 135, 135, 148, 148, 151, 151, 173, 173, 180, 180, 196, 196, 235, 235, 248, 248, 276, 276, 291, 291, 323, 323, 335, 335, 344, 344, 365, 365, 375, 375, 384, 384, 419, 419, 423, 423, 471, 471, 512, 512, 611, 611, 656, 656], "q = (1/2, 1/2, 1/2)": [48, 48, 50, 50, 62, 62, 80, 80, 86, 86, 95, 95, 102, 102, 113, 113, 134, 134, 135, 135, 145, 145, 158, 158, 164, 164, 195, 195, 238, 238, 250, 250, 269, 269, 278, 278, 326, 326, 334, 334, 342, 342, 356, 356, 362, 362, 388, 388, 395, 395, 411, 411, 444, 444, 519, 519, 596, 596, 662, 662], "q = (0, 1/2, 0)": [57, 57, 60, 60, 73, 73, 82, 82, 98, 98, 105, 105, 119, 119, 128, 128, 141, 141, 149, 149, 162, 162, 177, 177, 187, 187, 198, 198, 224, 224, 245, 245, 284, 284, 298, 298, 321, 321, 350, 350, 358, 358, 368, 368, 381, 381, 395, 395, 399, 399, 442, 442, 489, 489, 503, 503, 630, 630, 649, 649], "q = (1/2, 0, 1/2)": [57, 57, 59, 59, 69, 69, 82, 82, 99, 99, 107, 107, 128, 128, 132, 132, 135, 135, 152, 152, 163, 163, 169, 169, 180, 180, 194, 194, 234, 234, 257, 257, 266, 266, 301, 301, 334, 334, 337, 337, 351, 351, 359, 359, 373, 373, 406, 406, 415, 415, 441, 441, 494, 494, 497, 497, 629, 629, 650, 650]}, "dispersion_cm-1": {"(ζ, 0, 0)": {"ζ = 0": [0, 0, 0, 42, 60, 69, 80, 98, 101, 105, 107, 110, 112, 116, 118, 119, 127, 136, 143, 148, 152, 154, 158, 167, 178, 184, 201, 206, 214, 238, 251, 253, 259, 261, 266, 287, 316, 324, 324, 334, 343, 351, 354, 365, 375, 376, 379, 384, 385, 395, 395, 408, 442, 508, 511, 517, 574, 598, 658, 660], "ζ = 1/4*": [40, 42, 52, 63, 75, 77, 92, 97, 100, 104, 109, 111, 120, 120, 122, 132, 141, 145, 154, 154, 160, 162, 175, 175, 178, 184, 187, 209, 231, 238, 240, 257, 262, 273, 292, 307, 321, 322, 334, 341, 343, 347, 364, 366, 379, 380, 395, 395, 406, 406, 419, 432, 452, 504, 509, 518, 593, 615, 657, 665], "ζ = 1/2": [30, 38, 58, 65, 79, 82, 85, 92, 102, 106, 109, 115, 123, 123, 134, 144, 150, 151, 157, 160, 167, 169, 174, 178, 182, 187, 195, 196, 230, 240, 241, 249, 280, 281, 312, 322, 328, 333, 337, 346, 348, 351, 360, 364, 382, 382, 411, 419, 431, 431, 448, 449, 493, 497, 507, 508, 639, 641, 642, 643]}, "(0, ζ, 0)": {"ζ = 0": [0, 0, 0, 54, 60, 70, 86, 93, 100, 101, 107, 111, 111, 114, 116, 124, 127, 136, 140, 146, 148, 155, 158, 163, 178, 184, 201, 205, 214, 238, 251, 256, 259, 266, 280, 284, 321, 324, 330, 331, 344, 350, 351, 361, 376, 376, 379, 384, 385, 393, 397, 408, 440, 508, 511, 517, 578, 598, 658, 660], "ζ = 1/4*": [38, 40, 61, 65, 67, 74, 83, 94, 98, 103, 104, 113, 113, 120, 121, 129, 130, 137, 141, 144, 161, 167, 169, 171, 173, 193, 194, 204, 227, 232, 241, 248, 269, 277, 293, 295, 322, 326, 337, 340, 352, 355, 359, 373, 376, 378, 384, 386, 391, 398, 413, 429, 441, 503, 511, 515, 600, 606, 656, 663], "ζ = 1/2": [57, 57, 60, 60, 73, 73, 82, 82, 98, 98, 105, 105, 119, 119, 128, 128, 141, 141, 149, 149, 162, 162, 177, 177, 187, 187, 198, 198, 224, 224, 245, 245, 284, 284, 298, 298, 321, 321, 350, 350, 358, 358, 368, 368, 381, 381, 395, 395, 399, 399, 442, 442, 489, 489, 503, 503, 630, 630, 649, 649]}, "(0, 0, ζ)": {"ζ = 0": [0, 0, 0, 42, 61, 69, 80, 97, 101, 106, 107, 110, 112, 114, 116, 118, 127, 136, 140, 148, 152, 158, 162, 167, 178, 184, 201, 203, 214, 245, 251, 253, 259, 261, 266, 284, 316, 322, 324, 334, 349, 351, 354, 361, 375, 376, 379, 379, 385, 395, 396, 408, 442, 508, 511, 517, 573, 598, 658, 660], "ζ = 1/4*": [26, 29, 47, 58, 62, 68, 88, 92, 93, 104, 107, 109, 112, 113, 123, 124, 130, 139, 144, 148, 151, 159, 161, 174, 175, 182, 193, 199, 222, 241, 242, 249, 260, 266, 272, 288, 321, 321, 328, 334, 352, 352, 364, 365, 374, 378, 379, 384, 388, 399, 405, 416, 434, 500, 511, 512, 597, 610, 657, 660], "ζ = 1/2": [44, 44, 52, 52, 71, 71, 91, 91, 100, 100, 106, 106, 110, 110, 130, 130, 135, 135, 141, 141, 156, 156, 169, 169, 182, 182, 189, 189, 231, 231, 243, 243, 265, 265, 283, 283, 323, 323, 331, 331, 354, 354, 368, 368, 377, 377, 382, 382, 398, 398, 415, 415, 471, 471, 511, 511, 623, 623, 654, 654]}}, "density_of_states": {"bin_width_cm-1": 40, "percent_of_modes": [1, 9, 13, 12, 11, 4, 6, 4, 11, 9, 7, 2, 4, 0, 0, 3, 3]}, "mean_frequency_cm-1": 267, "mean_frequency_by_element_cm-1": {"Sr": 128, "Bi": 101, "Ru": 250, "O": 343}, "debye_temperature_of_the_mean_frequency_K": 512, "widest_gap_cm-1": 48, "branch_groups": [{"branches": 56, "range_cm-1": [0, 524], "kinetic_energy_percent": {"O": 57, "Sr": 21, "Bi": 11, "Ru": 10}}, {"branches": 4, "range_cm-1": [572, 666], "kinetic_energy_percent": {"O": 95}}], "zero_point_energy_meV_per_atom": 49.6, "vibrational_free_energy_meV_per_atom": {"50 K": 49, "100 K": 46, "200 K": 32, "298 K": 10, "600 K": -100, "1000 K": -302}, "vibrational_entropy_J_per_K_mol_atoms": {"50 K": 2.7, "100 K": 8.2, "200 K": 18.3, "298 K": 26.2, "600 K": 42.1, "1000 K": 54.5}, "isochoric_heat_capacity_J_per_K_mol_atoms": {"50 K": 5.1, "100 K": 11.1, "200 K": 18.1, "298 K": 21.1, "600 K": 23.8, "1000 K": 24.5}, "isochoric_specific_heat_at_298_K_J_per_g_K": 0.364, "mean_on_site_force_constant_N_per_m": {"Sr": 102, "Bi": 178, "Ru": 472, "O": 133}, "rms_displacement_along_one_axis_at_298_K_Å": {"Sr": 0.096, "Bi": 0.084, "Ru": 0.06, "O": 0.106}, "rms_displacement_along_one_axis_at_0_K_Å": {"Sr": 0.043, "Bi": 0.032, "Ru": 0.031, "O": 0.064}, "rms_displacement_by_axis_at_298_K_Å": {"Sr": {"a": 0.097, "b": 0.093, "c": 0.097}, "Bi": {"a": 0.086, "b": 0.083, "c": 0.086}, "Ru": {"a": 0.06, "b": 0.058, "c": 0.061}, "O": {"a": 0.103, "b": 0.104, "c": 0.107}}}, "structure": {"cell": {"a": 5.797, "b": 5.945, "c": 10.06, "beta": 124.72}, "sites": [["Sr", "4e", 0.2617, 0.0471, 0.7498], ["Bi", "2a", 0, 0, 0], ["Ru", "2d", 0.5, 0, 0.5], ["O", "4e", 0.1831, 0.0313, 0.272], ["O", "4e", 0.2699, 0.6868, 0.0436], ["O", "4e", 0.369, 0.2277, 0.051]], "relaxed_in": "r²SCAN", "starting_structure": "a calculated one from the Alexandria database"}, "ground_state": {"method": "r²SCAN", "program": "dft", "energy_above_hull_meV_per_atom": 23, "magnetic_order": "antiferromagnetic"}, "notes_on_the_results": {"notes": ["The optical frequencies at Γ are without the shift of the longitudinal modes, which takes none above the highest.", "The zone's boundary is listed only where a wave doubles the cell. The softest mode there has 45% of its kinetic energy on Bi, 36% on Sr and 20% on O. O moves furthest.", "The forces are those of its calculated antiferromagnetic order at 0 K.", "The remaining notes are on the crystal's structure and ground state.", "Without a U, the gap in r²SCAN of a compound with moments on an open d shell can be several times too narrow."]}, "run_times": {"this_property": ["r²SCAN single point, 145 runs (spin-polarised): from 37 s (20 atoms, 192 k-points) to 4.9 min (40 atoms, 96 k-points) on 16 vCPUs, summing to 4.3 h.", "PBEsol+U single point (20 atoms, 36 k-points, spin-polarised): 47 s on 4 vCPUs (AMD EPYC).", "PBEsol+U single point, 2 runs (20 atoms, spin-polarised): 28 s (192 k-points) and 44 s (150 k-points) on 16 vCPUs.", "PBEsol+U relaxation (20 atoms, 72 k-points, spin-polarised, 5 steps): 20 s on 16 vCPUs (AMD EPYC).", "PBEsol+U single point with band energies, 2 runs (20 atoms, 150 k-points, spin-polarised): 39 s (bands at 75 k-points) and 41 s (bands at 262 k-points) on 16 vCPUs (AMD EPYC).", "PBEsol+U DFPT permittivity and Born charges with their ground state (20 atoms, 150 k-points, 384-point k-mesh for the density and further k-points of its own for the field's response, spin-polarised): 10 min on 32 vCPUs (Intel Xeon).", "phonopy, phonon spectrum and thermal properties from given force constants (20 atoms): 4 s on 4 vCPUs (AMD EPYC).", "phonopy, phonon density of states from given force constants (20 atoms): 3 s on 4 vCPUs (AMD EPYC).", "phonopy, phonon dispersion from given force constants (20 atoms): 2 s on 4 vCPUs (AMD EPYC).", "Together these used 75 vCPU-hours."]}}